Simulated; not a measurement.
{"formula": "Ba2ZnP2", "space_group": "Cmc2_1", "property": "dielectric response", "method": {"name": "r²SCAN perturbation theory for the field, and r²SCAN+rVV10 finite displacements for the vibrations, at 0 K", "program": "dft", "known_error": "In our tests against measurements, in r²SCAN, electronic permittivities of main-group and closed-shell compounds were typically 4% too high (65 crystals), and static ones under 20 were 4% off (85, mostly measured at room temperature)."}, "notes": ["The indices and the reflectance, at normal incidence, hold well below the gap and above the vibrations, and the polarisability is by Clausius and Mossotti's relation. A single permittivity is a mean over directions, and the single index and the reflectance follow from the mean electronic permittivity. The principal indices are listed lowest first, and the birefringence is their spread.", "Tensors have x along a and y in the plane of a and b, and a Born tensor is that of the atom at its site's listed position, with a row for each direction of the field. An element's sites are numbered in the structure's order.", "The listed frequencies are harmonic, at Γ and transverse, with each degenerate set given once. Stability away from Γ wasn't calculated.", "The static permittivity is for a cell that keeps its shape, so it leaves out any part from a piezoelectric strain."], "caution": "Some of these results are doubtful; see the notes after them.", "values": {"static_permittivity": 17.2, "electronic_permittivity": 8.76, "ionic_permittivity": 8.46, "refractive_index": 2.96, "principal_refractive_indices": [2.859, 2.936, 3.081], "birefringence": 0.221, "reflectance_below_the_gap": 0.245, "electronic_polarisability_Å3_per_formula_unit": 25.5, "static_permittivity_tensor": [[18.3, 0, 0], [0, 17.0, 0], [0, 0, 16.4]], "electronic_permittivity_tensor": [[9.49, 0, 0], [0, 8.18, 0], [0, 0, 8.62]], "born_charges_e": [{"site": "Ba1", "mean": 2.41, "tensor": [[2.43, 0, 0], [0, 2.05, 0.37], [0, 0.14, 2.77]]}, {"site": "Ba2", "mean": 2.64, "tensor": [[2.43, 0, 0], [0, 3.41, -0.69], [0, -0.91, 2.1]]}, {"site": "Zn", "mean": 1.64, "tensor": [[2.5, 0, 0], [0, 0.68, -0.55], [0, -0.31, 1.74]]}, {"site": "P1", "mean": -3.2, "tensor": [[-3.87, 0, 0], [0, -2.95, -0.18], [0, -0.1, -2.78]]}, {"site": "P2", "mean": -3.5, "tensor": [[-3.49, 0, 0], [0, -3.19, 0.71], [0, 0.05, -3.82]]}], "infrared_active_frequencies_cm-1": [59, 59, 69, 73, 88, 102, 102, 111, 113, 124, 128, 135, 179, 181, 196, 209, 222, 242, 243, 250, 276, 286], "permittivity_that_each_adds": [0.19, 0.15, 0.02, 0.02, 0.03, 0.16, 0.0, 0.1, 0.0, 0.57, 0.93, 0.44, 0.03, 1.9, 1.49, 0.03, 0.95, 0.92, 0.06, 0.04, 0.37, 0.05], "other_optical_frequencies_cm-1": [64, 76, 99, 189, 242], "highest_polar_longitudinal_frequency_cm-1": 308}, "structure": {"cell": {"a": 4.266, "b": 17.926, "c": 7.732}, "sites": [["Ba", "4a", 0, 0.0306, 0], ["Ba", "4a", 0, 0.2094, 0.3133], ["Zn", "4a", 0, 0.3827, 0.0971], ["P", "4a", 0, 0.1599, 0.7154], ["P", "4a", 0, 0.4253, 0.8046]], "relaxed_in": "r²SCAN+rVV10", "starting_structure": "a calculated one from the Open Quantum Materials Database"}, "ground_state": {"method": "r²SCAN+rVV10", "program": "dft", "energy_above_hull_meV_per_atom": 31, "magnetic_order": "none"}, "notes_on_the_results": {"notes": ["The least direct gap is only 0.74 eV in r²SCAN+rVV10, whose gaps are usually too narrow, so the electronic permittivity and the figures that grow with it may be too large. In our tests r²SCAN's ε∞ was 7% above measurement in GaAs, but 29% in Cu₂O, whose band edge has d states.", "Of the 8.46 that the ions add to the mean permittivity, 1.90 comes from the vibration at 181 cm⁻¹ (kinetic energy 91% P), 1.49 from that at 196 cm⁻¹ (80% P and 14% Zn) and 0.95 from that at 222 cm⁻¹ (86% P and 10% Zn). The lowest vibration that adds 0.1 or more is at 59 cm⁻¹ (80% Ba and 13% P), and adds 0.19. The polar vibrations' mean frequency, weighted by what each adds and taken over inverse squares, is 147 cm⁻¹.", "The lowest optical vibration's kinetic energy is 80% Ba and 13% P, and the highest one's 90% P and 10% Zn.", "With so narrow a gap the electronic permittivity can be far off.", "The remaining notes are on the crystal's structure and ground state.", "The crystal lies 31 meV per atom above another structure of this formula, one built by analogy with a form of Ba₂ZnAs₂, in space group Ibam.", "In r²SCAN+rVV10, a gap as narrow as this crystal's is often half the real one, or less."]}, "run_times": {"this_property": ["r²SCAN+rVV10 finite-difference Γ-point phonons with their ground state (10 atoms, 160 k-points): 3.2 min on 16 vCPUs (Intel Xeon).", "r²SCAN DFPT permittivity and Born charges with their ground state (10 atoms, 160 k-points, 1,080-point k-mesh for the density and further k-points of its own for the field's response): 3.0 min on 16 vCPUs (Intel Xeon).", "Together these used 99 vCPU-minutes."]}}